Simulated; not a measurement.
{"formula": "TlBaPb2Cl8", "space_group": "Pmmm", "property": "effective masses", "method": {"name": "r²SCAN+rVV10 without spin–orbit coupling or phonons, as the bare bands' conductivity masses, averaged over each edge's carriers at 300 K", "program": "The DFT code and BoltzTraP2 26.3.1"}, "notes": ["A carrier's mass is the harmonic mean over directions.", "The distance to the next band is the least at one k-point, among the states within 0.1 eV of the edge.", "The moments are held in their order, which a real crystal may have lost at 300 K. Another order, even of nearly the same energy, can halve or double a heavy mass.", "The remaining notes are on the crystal's structure and ground state.", "r²SCAN+rVV10 can choose the wrong magnetic order, or give one to a crystal that really has none."], "caution": "Some of these results are doubtful; see the notes after them.", "values": {"electron_mass_mₑ": 5.3, "electron_masses_by_direction_mₑ": {"along b": 3.2, "along a": 6.8, "along c": 9.0}, "electron_density_of_states_mass_mₑ": 4.8, "effective_density_of_conduction_states_at_300_K_per_cm3": 2.6e+20, "distance_to_the_next_conduction_band_of_its_spin_eV": 2.85, "hole_mass_mₑ": 3.8, "hole_masses_by_direction_mₑ": {"along b": 1.6, "along c": 10, "along a": 13}, "hole_density_of_states_mass_mₑ": 5.6, "effective_density_of_valence_states_at_300_K_per_cm3": 3.3e+20, "distance_to_the_next_valence_band_of_its_spin_eV": 0.51}, "structure": {"cell": {"a": 5.044, "b": 7.012, "c": 9.789}, "sites": [["Tl", "1a", 0, 0, 0], ["Ba", "1c", 0, 0, 0.5], ["Pb", "2t", 0.5, 0.5, 0.2416], ["Cl", "2o", 0.5, 0.244, 0], ["Cl", "2p", 0.5, 0.2591, 0.5], ["Cl", "4u", 0, 0.2574, 0.2381]], "relaxed_in": "r²SCAN+rVV10", "starting_structure": "a calculated one from the Alexandria database"}, "ground_state": {"method": "r²SCAN+rVV10", "program": "dft", "energy_above_hull_meV_per_atom": 89, "magnetic_order": "antiferromagnetic"}, "notes_on_the_results": {"notes": ["The gap of these bands, 0.25 eV, is well under HSE06's, 0.81, so their edges may be other states than the real ones, or have other shapes.", "The magnetic cell is twice as large as the crystal's primitive cell. That folds the bands, so the next band can be the same one, brought from another wavevector.", "The remaining notes are on the crystal's structure and ground state.", "The crystal's relaxation began in space group P2/m with 12 atoms in the primitive cell, and ended within 0.03 Å of the higher symmetry of space group Pmmm.", "In r²SCAN+rVV10, a gap as narrow as this crystal's is often half the real one, or less."], "on_the_method": {"known_error": "We have no test on magnets or on bands as narrow as its electrons' and holes', whose masses depend strongly on the functional, and whose real carriers often hop as small polarons."}}, "run_times": {"this_property": ["r²SCAN+rVV10 single point with band energies, 6 runs (24 atoms, 60 k-points, spin-polarised): from 10 s (bands at 1 k-point) to 3.1 min (bands at 177 k-points) on 16 vCPUs, summing to 9.2 min.", "BoltzTraP2, band interpolation and Boltzmann transport (24 atoms, 4 bands, 436 irreducible k-points): 3 s on 4 vCPUs (AMD EPYC).", "Together these used 2.5 vCPU-hours."]}}